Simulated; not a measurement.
{"formula": "Zn3Cr4(PO4)6", "space_group": "P-1", "property": "altermagnetism and spin splitting", "method": {"name": "r²SCAN+U (U = 1 eV on Cr)", "program": "dft", "known_error": "Its classing of a given order agreed with a second analysis for all 137 antiferromagnets in our tests, so it is as sure as the calculated order and structure."}, "notes": ["The remaining notes are on the crystal's structure and ground state.", "In our tests on oxides, the gap in r²SCAN with a U missed measured ones by 0.5 eV on average, and was about as often too wide as too narrow.", "r²SCAN+U can choose the wrong magnetic order, or give one to a crystal that really has none."], "structure": {"cell": {"a": 6.293, "b": 7.837, "c": 9.277, "alpha": 105.43, "beta": 108.04, "gamma": 101.44}, "sites": [["Zn", "1a", 0, 0, 0], ["Zn", "2i", 0.2907, 0.8138, 0.2951], ["Cr", "2i", 0.0489, 0.7149, 0.5228], ["Cr", "2i", 0.3819, 0.4582, 0.1089], ["P", "2i", 0.0939, 0.5977, 0.8342], ["P", "2i", 0.2247, 0.1468, 0.7654], ["P", "2i", 0.3942, 0.2347, 0.3679], ["O", "2i", 0.0132, 0.187, 0.6554], ["O", "2i", 0.0718, 0.549, 0.6552], ["O", "2i", 0.1204, 0.5333, 0.1589], ["O", "2i", 0.1177, 0.7952, 0.9165], ["O", "2i", 0.2092, 0.9457, 0.702], ["O", "2i", 0.2234, 0.2003, 0.9393], ["O", "2i", 0.2472, 0.2865, 0.4642], ["O", "2i", 0.2745, 0.0356, 0.2397], ["O", "2i", 0.3151, 0.5445, 0.9194], ["O", "2i", 0.3677, 0.7564, 0.5051], ["O", "2i", 0.4473, 0.368, 0.2826], ["O", "2i", 0.4552, 0.2678, 0.7683]], "relaxed_in": "r²SCAN+U (U = 1 eV on Cr)", "starting_structure": "a calculated one from the Open Quantum Materials Database"}, "values": {"is_altermagnet": false, "largest_spin_moment_within_a_sphere_μB": 2.37}, "ground_state": {"method": "r²SCAN+U", "program": "dft", "energy_above_hull_meV_per_atom": 0, "magnetic_order": "antiferromagnetic"}, "notes_on_the_results": {"notes": ["In the calculated order, spins are opposed in all of the Cr2–Cr2 pairs at 2.98 Å and in none of the Cr1–Cr1 pairs at 3.19 Å. An element's sites are numbered as they come in the structure. The real crystal's pattern can be another.", "It isn't an altermagnet, since a translation takes one spin's atoms to the other's, which makes the two spins' bands the same at every k-point. None of the orders that were searched is one."]}}